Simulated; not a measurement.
{"formula": "Ba2ZnAlF9", "space_group": "Pnma", "property": "band gap", "method": {"name": "HSE06, without phonons or spin–orbit coupling, but for the values that name the coupling", "program": "dft"}, "notes": ["Coordinates of k are in the reciprocal axes of the conventional cell."], "structure": {"cell": {"a": 17.698, "b": 5.543, "c": 7.365}, "sites": [["Ba", "4c", 0.0347, 0.25, 0.2133], ["Ba", "4c", 0.2834, 0.25, 0.437], ["Zn", "4c", 0.0907, 0.25, 0.7336], ["Al", "4c", 0.3751, 0.25, 0.9146], ["F", "4c", 0.1988, 0.25, 0.7265], ["F", "4c", 0.297, 0.25, 0.0645], ["F", "4c", 0.4626, 0.25, 0.7717], ["F", "8d", 0.0759, 0.5173, 0.5472], ["F", "8d", 0.0819, 0.5002, 0.9231], ["F", "8d", 0.1628, 0.5154, 0.2744]], "relaxed_in": "r²SCAN", "starting_structure": "a calculated one from the Materials Project"}, "values": {"band_gap_eV": 8.34, "gap_type": "indirect, but nearly direct", "valence_top_at": "zone-boundary point k = (0.5, 0, 0.5)", "conduction_bottom_at": "Γ", "least_direct_gap_eV": 8.36, "least_direct_gap_at": "Γ", "band_gap_with_spin_orbit_eV": 8.34}, "ground_state": {"method": "r²SCAN", "program": "dft", "energy_above_hull_meV_per_atom": 5, "band_gap_eV": 6.69, "magnetic_order": "none"}, "notes_on_the_results": {"notes": ["Spin–orbit coupling doesn't change the gap in r²SCAN on this structure, and so is taken not to change HSE06's."], "on_the_method": {"known_error": "In our tests on 19 halides to which it gave over 6 eV, HSE06 was 2 eV narrower than the measured gap on average."}}, "run_times": {"this_property": ["HSE06 single point with band energies (52 atoms, 8 k-points, bands at 5 k-points): 33 s on 32 vCPUs (AMD EPYC).", "r²SCAN+SOC single point with band energies (52 atoms, 12 k-points, with a search for the band edges over many further k-points): 58 s on 16 vCPUs (AMD EPYC).", "Together these used 33 vCPU-minutes.", "Of these, the runs added for a study of the band edges with spin–orbit coupling (methods run: r²SCAN+SOC) used 15 vCPU-minutes.", "A calculation may also rest on runs that weren't added for it."]}}